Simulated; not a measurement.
{"formula": "Ti5Ni4Ru", "space_group": "P4/mmm", "property": "Mössbauer parameters", "of": {"nucleus": "99Ru"}, "method": {"name": "r²SCAN", "program": "dft", "known_error": "In our tests its isomer shifts missed 11 measured ones by 0.06 mm/s on average, of a range of 1.9."}, "notes": ["The parameters are for atoms at rest. Velocities are for the γ ray of 89.4 keV. The coupling is eQVzz, for the excited level's tabulated quadrupole moment Q of +231 mb (Stone, IAEA, INDC(NDS)-0833, 2021).", "The isomer shift is against Ru metal, from the density at the nucleus by a straight line that is fitted to the measured shifts of 11 sites. Four of those are complex ions, which we calculated in salts of our own choice. We haven't compared this nucleus's calculated couplings with measured ones."], "values": {"sites": {"Ru": {"isomer_shift_mm_per_s": 0.1, "quadrupole_coupling_mm_per_s": 0.22, "Vzz_1e21_V_per_m2": 2.78, "asymmetry": 0, "Vzz_axis": "along c"}}}, "structure": {"cell": {"a": 3.029, "c": 14.794}, "sites": [["Ti", "1a", 0, 0, 0], ["Ti", "2g", 0, 0, 0.1979], ["Ti", "2g", 0, 0, 0.3967], ["Ni", "2h", 0.5, 0.5, 0.1019], ["Ni", "2h", 0.5, 0.5, 0.2983], ["Ru", "1d", 0.5, 0.5, 0.5]], "relaxed_in": "r²SCAN", "starting_structure": "a calculated one from the Alexandria database"}, "ground_state": {"method": "r²SCAN", "program": "dft", "energy_above_hull_meV_per_atom": 64, "magnetic_order": "none"}, "notes_on_the_results": {"notes": ["By Löwdin's projections, Ru's d orbitals hold 7.45 electrons, and dxy + dx²−y² − (dxz + dyz)/2 − dz² is −0.02, with z along the axis of Vzz. These counts move charge from anions to cations, so they compare only between sites with like neighbours, and to about 0.03 electron. A positive imbalance makes Vzz more positive, but uneven p orbitals, which aren't counted, often outweigh it."]}, "run_times": {"this_property": ["r²SCAN single point with electric field gradients (10 atoms, 2,888 k-points): 30 s on 16 vCPUs (AMD EPYC).", "r²SCAN single point with electric field gradients (10 atoms, 1,350 k-points): 56 s on 4 vCPUs (AMD EPYC).", "r²SCAN single point (10 atoms, 676 k-points): 40 s on 4 vCPUs (AMD EPYC).", "Together these used 14 vCPU-minutes."]}}